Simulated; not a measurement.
{"formula": "HfB12", "space_group": "Fm-3m", "property": "dilute substitutional solute", "of": {"solute": "Ca", "on_the_site_of": "Hf"}, "method": {"name": "r²SCAN supercell, relaxed in a fixed cell and corrected for its strain", "program": "dft", "known_error": "In pure non-magnetic metals, plain r²SCAN missed 22 measured heats of solution by 0.13 eV on average and up to 0.5, 32 changes of volume by 0.6 Å³ and up to 3.8, with transition metals' the worst, and 18 bindings with a vacancy by 0.07 eV and up to 0.2, and all three heats at saturation were 0.3 to 0.7 eV too high; no compound was checked."}, "notes": ["One atom of Ca took the place of one of Hf in a supercell of 104 atoms that repeats every 10.4 Å, and the atoms were relaxed in the fixed cell.", "The values leave out spin–orbit coupling."], "caution": "Some of these results are doubtful; see the notes after them.", "structure": {"cell": {"a": 7.373}, "sites": [["Hf", "4a", 0, 0, 0], ["B", "48i", 0.5, 0.1698, 0.1698]], "relaxed_in": "r²SCAN", "starting_structure": "a calculated one from the Materials Project"}, "values": {"replaces": "Hf", "heat_of_solution_from_its_element_eV": -2.94, "chemical_potential_of_the_replaced_atom_for_that_heat_from_its_element_eV": -3.21, "heat_of_solution_at_saturation_eV": 0.39, "change_of_volume_Å3_per_solute_atom": 4.6, "strongest_binding_with_a_neighbouring_vacancy_eV": null}, "ground_state": {"method": "r²SCAN", "program": "dft", "energy_above_hull_meV_per_atom": 52, "magnetic_order": "none"}, "notes_on_the_results": {"notes": ["With a lone vacancy of B, a check fails. It seems to shift the Fermi level of so small a supercell, which can make its energy far too high. So any figure below for the binding energy is only as calculated, and doesn't count as a value.", "Its heat of solution on Hf is −2.94 eV, counted from fcc Ca (space group Fm-3m), so dissolving it gives off heat. By these energies the host lies above a mixture of other phases, and so can't grow in equilibrium. The conditions that those would set stand in for its growth, with a chemical potential, counted from the element at 0 K, of −3.21 eV for Hf. At saturation the heat on Hf is 0.39 eV, with chemical potentials, counted from the elements at 0 K, of −3.34 eV for Ca and −3.21 eV for Hf, in equilibrium with elemental B, solid HfB₂ from the Materials Project and solid CaB₆ from the Materials Project. The higher the heat at saturation, the less dissolves there. The other elements' sites weren't calculated, and may be cheaper. The host lies 52 meV per atom above its competing phases of other formulas, and is taken as level with them for the chemical potentials, which is a convention: setting them by the host and some of those phases could move a heat by many times that much.", "Relaxing moves the nearest atoms: 24 B by 0.02 Å outwards. The Ca stays on the site, and as nearest neighbours has 24 B at 2.76 Å. By the cell's stress and the host's bulk modulus, each atom of Ca would swell the crystal by 4.6 Å³, or 60% of a mean atom's volume. For the fixed cell's strain, 0.01 eV has been taken off its energy there. For a large misfit, larger cells changed the heats by up to 0.2 eV in our three tests, and may change them by more. This state has no moments, and no run started with one on the solute.", "Its binding energy with a vacancy of B at 2.74 Å is −0.47 eV, so they repel. There the Ca, which is on Hf, hardly moves towards the empty site or away. That is counted from the solute and the vacancy in cells of their own, with every cell corrected for its strain. In the cell that gives the binding of −0.47 eV, one Hf lies 5.1 Å away, about as far as the supercell reaches, yet its bond to one B, which is 5.1 Å from the defect, goes from 2.74 to 2.62 Å. So the distortion may be that of the defect and its copies together, and a lone one's may differ.", "No site between the atoms was calculated. Each cell was relaxed again after the Ca, or a lone vacancy's neighbour, had been pushed 0.3 Å off its place, so that no symmetry could hold it. That lowered the cell's energy by 0.48 eV for the pair with a vacancy of B at 2.74 Å and 1.41 eV for the lone vacancy of B, and the results above are for those forms. A lower form may still have been missed. Zero-point motion and the entropy of vibrations are left out."]}, "run_times": {"this_property": ["Choice of a supercell: 3 s on 16 vCPUs (AMD EPYC).", "r²SCAN single point (13 atoms, 12×12×12 k-mesh): 10 s on 4 vCPUs (AMD EPYC).", "r²SCAN single point, 2 runs (13 atoms, 12×12×12 k-mesh): 10 to 11 s each on 4 vCPUs (AMD EPYC).", "r²SCAN single point, 9 runs (6×6×6 k-mesh): from 26 s (104 atoms) to 5.1 min (103 atoms) on 16 vCPUs (AMD EPYC), summing to 29 min.", "r²SCAN relaxation in a fixed cell, 11 runs (3×3×3 k-mesh): from 13 s (104 atoms, 4 steps) to 3.6 min (103 atoms, 23 steps) on 16 vCPUs (AMD EPYC), summing to 14 min.", "Together these used 11 vCPU-hours.", "Its runs, timed or not, include those on the perfect crystal, but not any shared ones behind its elements' energies and its competing phases."]}}